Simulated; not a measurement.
{"material": "amorphous SiO₂/largely crystalline HfO₂ with an oxide layer of 75% Zr and 25% Hg", "family": "dipole layers between amorphous silica and largely crystalline hafnia", "design": {"dopant": "Zr", "codopant": "Hg", "share": 25}, "added_cations_1e14_per_cm2": {"Hg": 1.81, "Zr": 5.44}, "method": "Learned potentials made this structure. NEP89 quenched the two films, and PET-MAD relaxed them, and then, with every mass set to 25 u, melted the middle of the stack at 5000 K, held it at 3200 K for 4.5 ps, cooled it to 1400 K in 9 ps and then to 100 K, and relaxed it. r²SCAN at 500 eV (PAW, Γ point, dipole correction) then relaxed it for up to 12 steps, towards 0.12 eV/Å. Atoms tagged 0 stayed where the potentials put them, and those tagged 2 moved as one body. The undoped stacks' and crystalline oxides' values were calculated beforehand in the DFT code, with the same PAW files. A threshold shift is the vacuum step of a blank, which is the same stack with a layer of HfO₂, less this stack's.", "check_against_measurements": "This method missed its check: for six elements, differences between mean shifts were 0.32 V off, where 0.25 was allowed and predicting no change gives 0.44. That supports a large change's direction, and not its size. The other quantities are unchecked. No measured shift was compared for Hg. No measured shift was compared for Zr.", "limits": "There is no silicon channel, gate metal or fixed charge, and the layer was put at the interface by hand. The potentials have no explicit long-range electrostatics. PET-MAD's energies favour large dipoles more than r²SCAN's do, so it probably exaggerates differences between layers. The slab's free faces can set its gap. The melt's height is fixed by an assumed volume for each oxide, which the added thickness mostly repeats.", "note": "This is one small glass. Its step scatters from glass to glass by 0.6 to 1.2 V, depending on the layer, so only the mean of many is a prediction. A state's shares are as the DFT code divides it among the atoms, and another division would give other shares.", "zero_of_the_shifts": "The blank only adds HfO₂ to HfO₂, which should shift nothing, yet its vacuum step lies 0.26 ± 0.05 V from that of the stack with no layer, for an unknown cause. So the zero of these shifts is unsure by about that much, and those from the blank were mostly more negative than the measured ones.", "threshold_shift_of_all_cells_V": {"mean": -0.465, "standard_error": 0.078, "cells": 104, "mean_from_the_stack_with_no_layer": -0.166}, "left_out_of_the_mean_because": "the gap was under 0.2 eV", "r2SCAN": {"vacuum_step_hafnia_less_silica_eV": -1.812, "slab_gap_eV": 0.05, "highest_filled_state_shares": {"Si": 0.04, "O": 0.93, "Hf": 0.0, "Zr": 0.0, "Hg": 0.04}, "lowest_empty_state_shares": {"Si": 0.01, "O": 0.85, "Hf": 0.02, "Zr": 0.01, "Hg": 0.11}, "threshold_shift_V": 0.211, "largest_force_left_eV_per_angstrom": 0.107, "dopants": {"Hg": {"effective_coordination_number": 2.13, "oxygen_bond_angstrom": 2.283, "share_of_its_oxygens_on_Si": 0.6, "share_of_its_oxygens_on_Hf": 0.6}, "Zr": {"effective_coordination_number": 5.31, "oxygen_bond_angstrom": 2.076, "share_of_its_oxygens_on_Si": 0.17, "share_of_its_oxygens_on_Hf": 0.76}}, "Si_O_Si_bridges": 44, "oxygens_on_one_Si": 8, "O_O_bonds": 0}, "structure_from_the_learned_potentials": {"cell_angstrom": [10.5, 10.5, 29.0], "elements": "Si Si Si Si O Si O O O O O O O O Si O Si O O O O Si Si O Si O Si Si O Si O Si O O Si O O Si Si O Si O O O Si O Si O O O O O O O O Si O O O Si O O O O O O Si O O O Si O O O O Hf Hf Hf O O Hf O Hf O Hf O O Hf O O Hf Hf O O Hf Hf O O Hf Hf O O O O Hf O O Hf O Hf O O Hf O O O O O O O Hf O O O O Hf Hf O O O O O Hf Hf O O O O O O O O Hf Hf O O O O Zr Zr Zr Zr O O O Zr O O O O O O Hg Hg O Zr", "tags": "1011010101001010100110011001000000101001000111001101111100101101010111101222222221111221111221211111112211122121212122121112112122111222121222221111111111111111111111", "positions_angstrom": [[5.147, 0.006, 11.89], [0.029, 0.477, 6.186], [3.213, 2.252, 11.608], [1.321, 1.125, 9.803], [0.359, 4.674, 5.547], [9.458, 2.605, 10.942], [9.82, 3.483, 7.569], [9.038, 1.208, 11.626], [0.684, 6.24, 7.757], [6.731, 0.149, 11.653], [0.181, 1.954, 5.535], [3.672, 9.9, 7.839], [0.243, 7.565, 9.968], [10.15, 7.222, 5.558], [4.807, 3.734, 9.513], [7.643, 7.976, 5.636], [10.342, 6.177, 9.176], [6.54, 6.491, 7.434], [8.519, 3.264, 5.266], [4.594, 10.063, 10.422], [2.307, 6.747, 11.727], [5.299, 6.483, 8.446], [2.772, 0.63, 7.237], [2.412, 2.924, 12.812], [8.234, 10.345, 11.271], [7.267, 3.893, 7.489], [9.726, 9.904, 8.707], [2.037, 6.258, 13.271], [4.418, 3.445, 7.938], [9.18, 8.419, 6.063], [9.658, 9.838, 5.387], [4.358, 3.107, 6.367], [4.987, 6.878, 5.355], [2.139, 1.494, 8.465], [10.036, 5.238, 11.961], [1.559, 10.446, 6.395], [4.89, 9.524, 13.139], [0.732, 6.16, 6.127], [6.57, 6.749, 5.846], [5.165, 7.986, 9.037], [3.713, 6.039, 6.018], [9.44, 8.628, 7.682], [3.912, 6.239, 7.622], [6.004, 2.983, 10.252], [4.021, 9.115, 9.267], [2.975, 5.309, 14.159], [8.556, 4.02, 8.444], [9.779, 0.637, 7.631], [4.547, 1.502, 12.179], [8.883, 6.384, 12.142], [2.232, 6.563, 5.625], [0.358, 2.344, 10.191], [5.257, 5.337, 9.575], [8.789, 9.088, 12.107], [8.485, 3.136, 9.77], [8.568, 7.755, 13.015], [7.074, 5.351, 5.196], [8.817, 5.601, 8.766], [9.452, 3.723, 12.126], [9.993, 3.36, 5.958], [0.169, 5.172, 10.441], [2.358, 0.996, 11.009], [3.708, 4.437, 5.67], [0.562, 10.194, 9.578], [3.584, 1.677, 6.278], [0.581, 5.527, 13.145], [7.146, 3.866, 5.864], [3.492, 3.375, 10.44], [2.657, 8.447, 9.801], [8.454, 10.007, 9.689], [1.574, 7.986, 10.905], [5.812, 2.971, 5.634], [4.241, 2.087, 15.204], [0.726, 6.622, 23.752], [7.73, 6.622, 23.744], [4.229, 0.003, 22.274], [5.979, 2.668, 23.374], [7.729, 0.005, 22.276], [5.979, 4.138, 21.982], [9.481, 6.667, 21.789], [9.478, 2.667, 23.381], [9.67, 8.063, 18.158], [7.722, 9.172, 18.16], [7.704, 0.226, 20.193], [4.279, 9.35, 18.164], [5.98, 6.666, 21.789], [9.48, 4.138, 21.99], [5.872, 8.934, 14.816], [9.269, 5.572, 17.763], [2.141, 3.112, 18.654], [5.872, 1.508, 19.653], [7.73, 5.253, 22.271], [7.725, 3.815, 23.802], [0.664, 5.578, 20.098], [0.729, 5.255, 22.277], [9.463, 6.673, 19.67], [4.224, 7.974, 19.878], [4.868, 2.262, 17.971], [0.743, 4.35, 17.632], [2.67, 1.516, 19.674], [7.179, 2.961, 16.674], [7.872, 5.432, 20.134], [2.476, 1.418, 21.792], [2.478, 9.391, 21.99], [9.291, 1.476, 19.63], [0.722, 0.635, 20.05], [4.641, 9.831, 16.245], [0.727, 0.005, 22.277], [5.981, 1.415, 21.791], [5.959, 6.768, 19.636], [2.475, 6.669, 21.793], [9.421, 0.092, 18.178], [4.229, 5.254, 22.273], [7.744, 7.923, 19.777], [4.231, 6.62, 23.747], [4.266, 2.758, 20.214], [9.478, 9.39, 21.985], [4.23, 3.813, 23.8], [4.292, 0.137, 20.047], [5.98, 9.387, 21.985], [4.077, 4.124, 18.496], [4.05, 4.697, 16.534], [5.994, 5.116, 18.395], [0.728, 1.373, 23.752], [2.514, 0.126, 18.168], [9.757, 7.39, 16.24], [2.479, 2.667, 23.377], [4.826, 7.173, 15.367], [7.727, 9.064, 23.802], [0.726, 9.065, 23.803], [0.835, 6.064, 16.298], [0.988, 8.265, 19.778], [2.512, 6.922, 19.64], [2.478, 7.918, 23.378], [4.23, 9.062, 23.801], [0.729, 3.815, 23.804], [9.729, 7.929, 14.179], [7.729, 1.372, 23.751], [4.161, 5.48, 20.145], [4.228, 1.371, 23.746], [2.479, 4.14, 21.988], [9.478, 1.418, 21.795], [5.979, 7.916, 23.374], [9.478, 7.916, 23.375], [0.507, 8.985, 16.199], [9.794, 3.1, 18.497], [2.451, 5.529, 18.161], [1.608, 0.56, 14.473], [0.764, 9.559, 18.245], [3.051, 6.331, 16.115], [5.817, 1.424, 16.223], [7.792, 4.084, 18.146], [7.523, 2.694, 19.599], [1.195, 3.32, 16.049], [5.916, 8.087, 18.088], [0.992, 9.259, 14.085], [7.12, 7.703, 13.656], [6.833, 0.176, 15.083], [6.279, 0.195, 18.055], [2.1, 7.6, 14.262], [1.139, 9.003, 12.081], [7.888, 8.308, 16.345], [5.555, 5.471, 14.163], [6.129, 3.927, 12.176], [2.813, 7.987, 17.692], [2.39, 2.392, 14.741]]}, "structure_after_r2SCAN": {"cell_angstrom": [10.5, 10.5, 29.0], "elements": "Si Si Si Si O Si O O O O O O O O Si O Si O O O O Si Si O Si O Si Si O Si O Si O O Si O O Si Si O Si O O O Si O Si O O O O O O O O Si O O O Si O O O O O O Si O O O Si O O O O Hf Hf Hf O O Hf O Hf O Hf O O Hf O O Hf Hf O O Hf Hf O O Hf Hf O O O O Hf O O Hf O Hf O O Hf O O O O O O O Hf O O O O Hf Hf O O O O O Hf Hf O O O O O O O O Hf Hf O O O O Zr Zr Zr Zr O O O Zr O O O O O O Hg Hg O Zr", "tags": "1011010101001010100110011001000000101001000111001101111100101101010111101222222221111221111221211111112211122121212122121112112122111222121222221111111111111111111111", "positions_angstrom": [[5.12, -0.035, 11.817], [0.029, 0.477, 6.186], [3.201, 2.232, 11.577], [1.304, 1.105, 9.778], [0.359, 4.674, 5.547], [9.44, 2.563, 10.914], [9.82, 3.483, 7.569], [9.011, 1.18, 11.626], [0.684, 6.24, 7.757], [6.691, 0.168, 11.564], [0.181, 1.954, 5.535], [3.672, 9.9, 7.839], [0.182, 7.536, 9.944], [10.15, 7.222, 5.558], [4.802, 3.738, 9.489], [7.643, 7.976, 5.636], [10.34, 6.146, 9.14], [6.54, 6.491, 7.434], [8.519, 3.264, 5.266], [4.511, 10.07, 10.379], [2.343, 6.736, 11.528], [5.299, 6.483, 8.446], [2.772, 0.63, 7.237], [2.401, 2.917, 12.782], [8.196, 10.334, 11.22], [7.267, 3.893, 7.489], [9.726, 9.904, 8.707], [2.112, 6.243, 13.05], [4.418, 3.445, 7.938], [9.18, 8.419, 6.063], [9.658, 9.838, 5.387], [4.358, 3.107, 6.367], [4.987, 6.878, 5.355], [2.139, 1.494, 8.465], [10.111, 5.167, 11.848], [1.559, 10.446, 6.395], [4.915, 9.403, 13.009], [0.732, 6.16, 6.127], [6.57, 6.749, 5.846], [5.169, 7.973, 9.064], [3.713, 6.039, 6.018], [9.44, 8.628, 7.682], [3.912, 6.239, 7.622], [5.98, 2.895, 10.2], [4.008, 9.092, 9.219], [3.148, 5.331, 13.861], [8.556, 4.02, 8.444], [9.779, 0.637, 7.631], [4.512, 1.452, 12.183], [8.943, 6.304, 11.948], [2.232, 6.563, 5.625], [0.312, 2.304, 10.134], [5.289, 5.315, 9.569], [8.727, 9.04, 12.014], [8.445, 3.146, 9.785], [8.602, 7.642, 12.823], [7.074, 5.351, 5.196], [8.817, 5.601, 8.766], [9.51, 3.677, 12.1], [9.993, 3.36, 5.958], [0.251, 5.1, 10.344], [2.317, 1.0, 11.006], [3.708, 4.437, 5.67], [0.56, 10.167, 9.58], [3.584, 1.677, 6.278], [0.666, 5.495, 13.017], [7.146, 3.866, 5.864], [3.512, 3.379, 10.452], [2.613, 8.427, 9.652], [8.429, 10.033, 9.647], [1.557, 7.97, 10.76], [5.812, 2.971, 5.634], [4.45, 2.067, 15.018], [0.901, 6.425, 23.375], [7.904, 6.424, 23.368], [4.404, -0.194, 21.897], [6.153, 2.47, 22.998], [7.904, -0.192, 21.899], [6.153, 3.941, 21.605], [9.656, 6.469, 21.412], [9.653, 2.47, 23.004], [9.771, 7.979, 17.891], [7.896, 9.086, 17.932], [7.886, 0.046, 19.804], [4.368, 9.234, 17.854], [6.155, 6.468, 21.412], [9.654, 3.941, 21.613], [5.979, 8.789, 14.609], [9.347, 5.496, 17.407], [2.3, 3.074, 18.422], [6.107, 1.317, 19.325], [7.904, 5.056, 21.894], [7.9, 3.618, 23.425], [0.821, 5.41, 19.601], [0.904, 5.058, 21.9], [9.583, 6.546, 19.338], [4.349, 7.83, 19.542], [4.815, 2.036, 17.703], [0.878, 4.307, 17.434], [2.83, 1.39, 19.282], [7.271, 2.835, 16.408], [8.017, 5.258, 19.75], [2.65, 1.221, 21.415], [2.652, 9.194, 21.614], [9.477, 1.36, 19.273], [0.904, 0.505, 19.653], [4.81, 9.81, 15.985], [0.902, -0.192, 21.9], [6.155, 1.218, 21.414], [6.092, 6.65, 19.295], [2.65, 6.472, 21.416], [9.59, 0.012, 17.816], [4.404, 5.056, 21.896], [7.873, 7.767, 19.501], [4.405, 6.423, 23.37], [4.538, 2.664, 19.789], [9.652, 9.192, 21.608], [4.404, 3.615, 23.423], [4.459, 0.0, 19.665], [6.154, 9.19, 21.608], [4.258, 4.034, 18.12], [4.118, 4.492, 16.106], [6.125, 5.042, 17.981], [0.903, 1.175, 23.375], [2.643, 0.047, 17.784], [9.809, 7.264, 15.98], [2.653, 2.47, 23.0], [4.91, 7.099, 15.263], [7.902, 8.866, 23.425], [0.9, 8.868, 23.426], [0.953, 6.002, 16.085], [1.125, 8.127, 19.488], [2.647, 6.798, 19.312], [2.652, 7.72, 23.002], [4.404, 8.865, 23.424], [0.904, 3.618, 23.428], [9.776, 7.804, 13.967], [7.904, 1.175, 23.374], [4.325, 5.325, 19.78], [4.403, 1.173, 23.369], [2.654, 3.942, 21.611], [9.653, 1.221, 21.418], [6.154, 7.718, 22.998], [9.652, 7.719, 22.998], [0.56, 8.873, 15.946], [9.924, 3.031, 18.204], [2.731, 5.447, 17.765], [1.788, 0.473, 14.354], [0.917, 9.427, 17.948], [3.089, 6.304, 15.801], [6.035, 1.246, 15.915], [7.942, 3.976, 17.848], [7.684, 2.553, 19.271], [1.267, 3.222, 15.869], [6.064, 8.062, 17.823], [1.039, 9.229, 13.922], [7.147, 7.484, 13.47], [6.978, 0.062, 14.677], [6.541, 0.159, 17.686], [2.162, 7.548, 14.098], [1.156, 8.976, 11.958], [7.973, 8.254, 16.075], [5.645, 5.272, 14.176], [6.204, 3.703, 12.151], [2.852, 7.944, 17.388], [2.512, 2.302, 14.648]]}, "run_times": ["melt and quench of 2 cells with the learned potential PET-MAD, 64 runs (166 atoms): 2,075 to 6,027 s each on 4 vCPUs (AMD EPYC, Intel Xeon).", "r²SCAN relaxation, 120 runs (166 atoms): 161 to 1,134 s each on 16 vCPUs (AMD EPYC, Intel Xeon).", "HSE06 single point, 3 runs (166 atoms): 475 to 554 s each on 16 vCPUs (AMD EPYC)."]}